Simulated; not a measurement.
{"formula": "K2NpBr6", "space_group": "P-31m", "property": "magnetic ordering temperature, exchange couplings and magnons", "method": {"name": "r²SCAN+rVV10 fit to collinear orders' energies, with a classical Monte Carlo", "program": "The DFT code and UppASD 6.0.2", "known_error": "Our tests had too few crystals with such spins to give its error."}, "notes": ["These values belong to the calculated collinear order, which may well not be the real one, and another order would have others.", "The couplings are from the energies of collinear orders, with the relaxed crystal held. 10 runs were made, in cells of up to 36 atoms. The k-meshes have 9 to 18 points.", "The Curie–Weiss temperature is much rougher than an ordering temperature, and can have the wrong sign where couplings compete.", "With the same couplings, quantum spins S would have mean-field and Curie–Weiss temperatures (S + 1)/S times as large as these classical ones.", "The remaining notes are on the crystal's structure and ground state.", "A partly filled 5f shell has several states in r²SCAN, and a calculation can end in one that is up to 0.1 eV per atom above the lowest, with another gap and another ranking of the magnetic orders.", "The ground state's moments on neptunium are the spins alone, without the orbital moments that spin–orbit coupling brings. The real moments on neptunium, and their order, may be quite different, or they may vanish.", "r²SCAN puts the filled 5f levels of neptunium too high and the empty ones too low, so the real gap may be much wider than r²SCAN's, as it was by 1.5 to 2 eV in our tests of three dioxides.", "With spin–orbit coupling a gap in r²SCAN+rVV10 is usually too narrow, so it needn't be nearer the real one than the gap without.", "r²SCAN+rVV10 can choose the wrong magnetic order, or give one to a crystal that really has none."], "caution": "Some of these results are doubtful; see the notes after them.", "structure": {"cell": {"a": 7.929, "c": 6.37}, "sites": [["K", "2c", "1/3", "2/3", 0], ["Np", "1a", 0, 0, 0], ["Br", "6k", 0.2872, 0, 0.2485]], "relaxed_in": "r²SCAN+rVV10", "starting_structure": "a calculated one, made by putting other elements into a structure from the Materials Project or the Crystallography Open Database and relaxing it with the learned potential PET-OMat"}, "values": {"curie_temperature_K": null}, "ground_state": {"method": "r²SCAN+rVV10", "program": "dft", "energy_above_hull_meV_per_atom": 50, "magnetic_order": "ferromagnetic", "kind_of_order_is_decided_in_this_method": false}, "notes_on_the_results": {"notes": ["The fit is too poor for any of the figures below to be given as a value. Such a misfit comes from couplings of more than two spins, from orbitals that are filled differently in different orders, or from longer couplings than could be fitted.", "They are fitted to E = −Σ J e·e over pairs of unit vectors, so a positive J favours parallel spins. There are 2 couplings, out to 7.9 Å, which take in those of longer bonds. Of the couplings, 1 is too small to tell from none, and taken as none. The fit misses the energies by 160 meV per spin, where those energies span 570 meV per spin. The spins are Np 3.0 μB, by the orders' net moments. Spin–orbit coupling is left out, and the functional describes the f moments of Np badly, so what follows may be far from the truth.", "The chief couplings in meV, each with the first atom's number of such neighbours: Np–Np −124.6 (2 at 6.37 Å).", "All of one atom's couplings add up to: Np −249 meV.", "Cooled in UppASD, the model ends in a spiral or canted state, 250 meV per spin below this order. In that state the Np–Np pairs at 6.37 Å that are parallel in this order have a mean cosine of −1.00. The gain is under twice what the fit misses its own energies by, so it doesn't show which state is really lower.", "In a classical Monte Carlo (UppASD) it is disordered even at a twenty-fifth of the 964 K of mean field, so no ordering temperature or magnons are given. Its couplings of over a twentieth of the strongest join the spins only into chains. The Curie–Weiss temperature is −964 K for these classical spins.", "The remaining notes are on the crystal's structure and ground state.", "The crystal lies 50 meV per atom above another structure of this formula, one from Alexandria in space group P2_1/c.", "The magnetic order is undecided, since the lowest states are too close to rank with confidence.", "The gap depends on the order: in r²SCAN+rVV10 and on the same k-points, another state, with opposed spins and no net moment, has a gap that is 0.12 eV wider."]}, "run_times": {"this_property": ["r²SCAN+rVV10 single point, 8 runs (spin-polarised): from 31 s (18 atoms, 18 k-points) to 4.8 min (36 atoms, 9 k-points) on 16 vCPUs, summing to 15 min.", "r²SCAN+rVV10 single point, 2 runs (18 atoms, 18 k-points, spin-polarised): 88 s to 2.2 min each on 4 vCPUs (Intel Xeon).", "UppASD, classical Heisenberg Monte Carlo temperature scan with the model's ground state (1 spin and 1 coupling per cell, supercells of some thousands of spins): 14 s on 16 vCPUs (AMD EPYC).", "Together these used 4.4 vCPU-hours."]}}